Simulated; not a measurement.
{"formula": "K3B6O10Cl", "space_group": "R3m", "property": "relaxed structure and ground state", "method": {"name": "vdW-DF3-opt2", "program": "VASP 6.6.1", "in_general": "The crystal is relaxed with density functional theory in VASP, a plane-wave PAW code, using vdW-DF3-opt2, a nonlocal van der Waals functional, with spin. DFT starts from a learned potential's guess (PET-MAD or PET-OMat) where that lies near the starting structure, and from the starting structure too where the guess goes far. A few collinear magnetic orders are tried wherever a moment survives, and the relaxation keeps the starting symmetry unless such an order lowers it. All this is at 0 K, for perfectly ordered crystals, without zero-point energy, spin–orbit coupling or a Hubbard U. VASP gives the energies, forces and stresses, and our own optimiser moves the atoms and the cell, with the stress corrected for the finite cutoff."}, "values": {"volume_Å3_per_atom": 12.92, "density_g_per_cm3": 2.43, "formation_energy_eV_per_atom": -2.523, "band_gap_eV": 5.26, "least_direct_gap_eV": 5.26, "magnetic_order": "none"}, "structure": {"cell": {"a": 10.073, "c": 8.824}, "sites": [["K", "9b", 0.1539, 0.8461, 0], ["B", "9b", 0.1513, 0.8487, 0.5535], ["B", "9b", 0.2461, 0.7539, 0.3343], ["O", "3a", 0, 0, 0.6561], ["O", "9b", 0.2243, 0.7757, 0.4933], ["O", "18c", 0.0983, 0.4306, 0.256], ["Cl", "3a", 0, 0, 0.2095]], "relaxed_in": "vdW-DF3-opt2", "starting_structure": "a measured one from the Crystallography Open Database", "before_relaxation": {"space_group": "R3m", "cell": {"a": 10.062, "c": 8.836}, "sites": [["K", "9b", 0.1538, 0.8462, 0], ["B", "9b", 0.1508, 0.8492, 0.5546], ["B", "9b", 0.2459, 0.7541, 0.336], ["O", "3a", 0, 0, 0.6602], ["O", "9b", 0.2232, 0.7768, 0.4936], ["O", "18c", 0.0991, 0.4316, 0.2577], ["Cl", "3a", 0, 0, 0.2112]]}}, "measured": ["Measured at an unlisted temperature: a = 10.062 Å and c = 8.836 Å (Wu et al., Journal of the American Chemical Society, 2011; COD 4106144). The relaxed volume is 0.1% larger. In the measured cell, the relaxed fractional coordinates put every atom within 0.03 Å of its measured place."], "notes_on_the_results": {"notes": ["Relaxed K₃B₆O₁₀Cl: space group R3m, 20 atoms in the primitive cell, 12.92 Å³ per atom, 2.43 g/cm³", "Neighbours: K has 6 O (4 at 2.76 and 2 at 2.84 Å) and 2 Cl at 3.26 and 3.32 Å. B1 has 3 O (2 at 1.37 and 1 at 1.38 Å). B2 has 4 O (1 at 1.45, 2 at 1.47 and 1 at 1.53 Å). O1 has 3 B at 1.53 Å. O2 and O3 have 2 B at 1.37 to 1.47 Å (124 to 128° apart) and 2 K at 2.76 to 2.84 Å. Cl has 6 K (3 at 3.26 and 3 at 3.32 Å). The shortest K–B distance is 3.12 Å.", "Formation energy: −2.523 eV per atom, from bcc K (space group Im-3m), α-rhombohedral B (space group R-3m), O₂ molecules and Cl₂ molecules.", "Magnetism: no moments survive from a start with parallel spins.", "Band gap (vdW-DF3-opt2): 5.26 eV, direct, at Γ."]}, "run_times": {"this_calculation": ["VASP, vdW-DF3-opt2 single point, 2 runs (20 atoms): 42 s (3×3×3 k-mesh, spin-polarised, light settings) and 62 s (100 k-points) on 32 vCPUs.", "The learned potential PET-OMat, finite-difference Hessian to precondition DFT's relaxation (20 atoms): 12 s on 4 vCPUs (Intel Xeon).", "VASP, vdW-DF3-opt2 relaxation (20 atoms, 3×3×3 k-mesh, 3 steps): 70 s on 32 vCPUs (Intel Xeon).", "VASP, vdW-DF3-opt2 single point with band energies (20 atoms, 54 k-points, bands at 47 k-points): 1.7 min on 32 vCPUs (AMD EPYC).", "Together these used 2.5 vCPU-hours."]}}